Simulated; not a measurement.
{"formula": "RhPd12Ag3", "space_group": "P4/mmm", "property": "plasma frequency and Fermi velocity", "method": {"name": "r²SCAN", "program": "The DFT code and BoltzTraP2 26.3.1", "known_error": "In our tests on 28 metals, its plasma frequencies missed the measured ones by 13% in the median and were mostly too high, most of all in the magnets Fe and FeSn, at 1.7 and 2.6 times the measured."}, "notes": ["BoltzTraP2 interpolated the bands from 3750 irreducible k-points. The sums over the Fermi surface are at 300 K, without spin–orbit coupling. The plasma frequency is Drude's, unscreened. All electrons are taken to have one mean free path λ, which isn't calculated. Correlations that make electrons heavier are left out.", "These are the figures of the magnetic order that is given, and can change much with that order.", "The remaining notes are on the crystal's structure and ground state.", "r²SCAN can give a metal moments that are too large, or that the real one lacks, and can choose the wrong order."], "caution": "The crystal's structure or ground state is in some doubt; see the notes after the results.", "values": {"plasma_frequency_eV": 4.86, "rms_fermi_velocity_1e5_m_per_s": 3.74, "resistivity_times_mean_free_path_1e-16_ohm_m2": 10.2, "lowest_plasma_frequency_eV": 4.5, "highest_plasma_frequency_eV": 5.04, "resistivity_times_mean_free_path_along_best_axis_1e-16_ohm_m2": 9.55, "resistivity_times_mean_free_path_along_worst_axis_1e-16_ohm_m2": 12.0, "spin_polarisation_of_current_percent": 33}, "structure": {"cell": {"a": 3.937, "c": 15.781}, "sites": [["Rh", "1a", 0, 0, 0], ["Pd", "1c", 0.5, 0.5, 0], ["Pd", "1d", 0.5, 0.5, 0.5], ["Pd", "2h", 0.5, 0.5, 0.2475], ["Pd", "4i", 0, 0.5, 0.1207], ["Pd", "4i", 0, 0.5, 0.3739], ["Ag", "1b", 0, 0, 0.5], ["Ag", "2g", 0, 0, 0.248]], "relaxed_in": "r²SCAN", "starting_structure": "a calculated one from the Alexandria database"}, "ground_state": {"method": "r²SCAN", "program": "dft", "energy_above_hull_meV_per_atom": 27, "magnetic_order": "ferromagnetic"}, "notes_on_the_results": {"notes": ["The plasma frequency is 5.04 eV in the ab plane and 4.50 along c, with a root mean square of 4.86.", "The resistivity times λ is 9.55 × 10⁻¹⁶ Ω m² in the ab plane and 12.0 along c, with a harmonic mean of 10.2.", "The mean plasma frequency is 3.97 eV for the majority spin and 2.81 eV for the minority spin, which add in squares. In these sums the two spins have 0.27 and 0.72 states per eV and atom, with root-mean-square velocities of 5.85 and 2.53 × 10⁵ m/s. With one relaxation time, the current's spin polarisation is 33%, in favour of the majority spin.", "The remaining notes are on the crystal's structure and ground state.", "The ground state leaves out spin–orbit coupling, which is strong on Rh, and can change or remove the moments, and with them the order and any gap."]}, "run_times": {"this_property": ["r²SCAN single point with band energies, 37 runs (16 atoms, 1,152 k-points, spin-polarised): from 43 s (bands at 182 k-points) to 4.1 min (bands at 250 k-points) on 16 vCPUs, summing to 61 min.", "BoltzTraP2, band interpolation and Boltzmann transport, 5 runs (16 atoms): from 14 s (29 bands, 44 irreducible k-points) to 29 s (30 bands, 1,377 irreducible k-points) on 4 vCPUs (AMD EPYC), summing to 1.7 min.", "BoltzTraP2, band interpolation and Boltzmann transport (16 atoms, 31 bands, 3,750 irreducible k-points): 90 s on 32 vCPUs (AMD EPYC).", "Together these used 17 vCPU-hours."]}}